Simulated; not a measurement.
{"formula": "Sr4Fe4O11", "space_group": "Cmmm", "property": "Raman spectrum", "method": {"name": "harmonic modes at Γ, from force constants by displacements in r²SCAN+U", "program": "The DFT code, with our own scripts for the modes and their symmetries", "known_error": "In our tests on 11 magnets with a gap, ten of them with a U, half of 62 measured Raman lines were met within 1.2%, and nine in ten within 3.8%."}, "notes": ["Only a few kinds of bond are examined in naming a mode's motion, so it may also stretch others.", "Scattering by magnons is left out.", "The remaining notes are on the crystal's structure and ground state.", "In our tests on oxides, the gap in r²SCAN with a U missed measured ones by 0.5 eV on average, and was about as often too wide as too narrow.", "r²SCAN+U can choose the wrong magnetic order, or give one to a crystal that really has none."], "structure": {"cell": {"a": 7.689, "b": 10.996, "c": 5.48}, "sites": [["Sr", "2a", 0, 0, 0], ["Sr", "2b", 0.5, 0, 0], ["Sr", "4j", 0, 0.2589, 0.5], ["Fe", "4e", 0.25, 0.25, 0], ["Fe", "4h", 0.2529, 0, 0.5], ["O", "2c", 0.5, 0, 0.5], ["O", "4i", 0, 0.271, 0], ["O", "16r", 0.2237, 0.1195, 0.2628]], "relaxed_in": "r²SCAN+U (U = 2.5 eV on Fe)", "starting_structure": "a measured one from the Crystallography Open Database"}, "values": {"lines_allowed_by_symmetry": 21, "strongest_line_cm-1": null, "strongest_line_percent_of_area": null, "strongest_line_efficiency_1e-9_per_cm_per_sr": null, "total_efficiency_1e-9_per_cm_per_sr": null, "lines": [{"frequency_cm-1": 115, "symmetry": "B3g", "kinetic_energy_and_motion": "Sr 57%, O 43%"}, {"frequency_cm-1": 134, "symmetry": "Ag", "kinetic_energy_and_motion": "Sr 95%"}, {"frequency_cm-1": 135, "symmetry": "B1g", "kinetic_energy_and_motion": "Sr 92%"}, {"frequency_cm-1": 145, "symmetry": "B3g", "kinetic_energy_and_motion": "O 61%, Sr 39%"}, {"frequency_cm-1": 174, "symmetry": "B2g", "kinetic_energy_and_motion": "O 71%, Fe 29%"}, {"frequency_cm-1": 184, "symmetry": "B3g", "kinetic_energy_and_motion": "O 97%"}, {"frequency_cm-1": 227, "symmetry": "Ag", "kinetic_energy_and_motion": "O 76%, Fe 21%"}, {"frequency_cm-1": 250, "symmetry": "B1g", "kinetic_energy_and_motion": "O 57%, Fe 41%"}, {"frequency_cm-1": 272, "symmetry": "B2g", "kinetic_energy_and_motion": "O 92%"}, {"frequency_cm-1": 274, "symmetry": "B1g", "kinetic_energy_and_motion": "O 87%"}, {"frequency_cm-1": 338, "symmetry": "Ag", "kinetic_energy_and_motion": "Fe 60%, O 39%"}, {"frequency_cm-1": 343, "symmetry": "B3g", "kinetic_energy_and_motion": "O 100%"}, {"frequency_cm-1": 364, "symmetry": "B2g", "kinetic_energy_and_motion": "O 58%, Fe 42%"}, {"frequency_cm-1": 413, "symmetry": "B1g", "kinetic_energy_and_motion": "O 76%, Fe 23%"}, {"frequency_cm-1": 432, "symmetry": "B3g", "kinetic_energy_and_motion": "O 100%; stretches Fe–O"}, {"frequency_cm-1": 434, "symmetry": "Ag", "kinetic_energy_and_motion": "O 85%"}, {"frequency_cm-1": 469, "symmetry": "B1g", "kinetic_energy_and_motion": "O 88%; stretches Fe–O"}, {"frequency_cm-1": 476, "symmetry": "Ag", "kinetic_energy_and_motion": "O 99%"}, {"frequency_cm-1": 518, "symmetry": "B2g", "kinetic_energy_and_motion": "O 79%, Fe 21%; stretches Fe–O"}, {"frequency_cm-1": 610, "symmetry": "Ag", "kinetic_energy_and_motion": "O 100%; stretches Fe–O"}, {"frequency_cm-1": 693, "symmetry": "B1g", "kinetic_energy_and_motion": "O 91%; stretches Fe–O"}], "optical_modes_by_where_symmetry_allows_them": {"Raman": "6Ag + 6B1g + 4B2g + 5B3g", "infrared": "9B1u + 10B2u + 10B3u", "neither Raman nor infrared": "4Au"}}, "ground_state": {"method": "r²SCAN+U", "program": "dft", "energy_above_hull_meV_per_atom": 0, "magnetic_order": "antiferromagnetic"}, "notes_on_the_results": {"notes": ["The lines' areas aren't calculated. The DFT code gives a magnet's only in a GGA, and in PBEsol without a U this one has no gap, or almost none.", "A separate calculation of its harmonic spectrum, by frozen waves, found no imaginary mode at its own wavevectors."]}, "run_times": {"this_property": ["r²SCAN+U finite-difference Γ-point phonons with their ground state (38 atoms, 48 k-points, spin-polarised): 46 min on 16 vCPUs (AMD EPYC).", "PBEsol single point (38 atoms, 24 k-points, spin-polarised): 24 s on 4 vCPUs (AMD EPYC).", "Together these used 12 vCPU-hours."]}}